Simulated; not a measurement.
{"formula": "Li4BaCu3F12", "space_group": "Im-3", "property": "refractive index and optical absorption", "method": {"name": "r²SCAN by independent particles, moved to HSE06's gap, without excitons, local fields, phonons or spin–orbit coupling", "program": "dft", "known_error": "We have no test on magnets, and in our tests on 54 other crystals with direct gaps over 1.2 eV, it missed the refractive index measured below the gap by 3% on average."}, "notes": ["The onsets share the error of HSE06's gap. In our tests on 44 magnetic insulators of 3d metals, HSE06 missed the measured gap, mostly an edge of absorption, by 0.7 eV on average, and was usually too wide.", "Coordinates of k are in the reciprocal axes of the conventional cell.", "The remaining notes are on the crystal's structure and ground state.", "r²SCAN can choose the wrong magnetic order, or give one to a crystal that really has none."], "caution": "Some of these results are doubtful; see the notes after them.", "values": {"refractive_index_at_long_wavelengths": 1.5, "electronic_permittivity": 2.24, "refractive_index_at_589_nm": 1.51, "abbe_number": 89, "onset_of_direct_absorption_at_1_per_μm_eV": 5.72, "onset_above_band_gap_eV": 0.16, "onset_of_direct_absorption_at_10_per_μm_eV": 7.84, "direct_absorption_at_589_nm_per_μm": 0, "efficiency_of_an_ideal_solar_cell_0.5_μm_thick_by_direct_absorption_percent": 0.0}, "structure": {"cell": {"a": 7.532}, "sites": [["Li", "8c", 0.25, 0.25, 0.25], ["Ba", "2a", 0, 0, 0], ["Cu", "6b", 0, 0.5, 0.5], ["F", "24g", 0, 0.1745, 0.317]], "relaxed_in": "r²SCAN", "starting_structure": "a calculated one from the Alexandria database"}, "ground_state": {"method": "r²SCAN", "program": "dft", "energy_above_hull_meV_per_atom": 0, "magnetic_order": "ferromagnetic", "kind_of_order_is_decided_in_this_method": false}, "notes_on_the_results": {"notes": ["Every transition is moved up by 3.35 eV, which makes the least direct gap 5.72 eV, as in HSE06. The band gap in HSE06 is 5.56 eV, and without a phonon or the flip of a spin nothing is absorbed between the two.", "The transition across r²SCAN's least direct gap, at a point near k = (0.33, 0, 0), is forbidden or nearly so: its Kane energy 2|p|²/m is under 0.01 eV. No transition at that point up to 3.0 eV higher has a mean Kane energy of 1 eV.", "Up to 13 eV, the mean ε₂, smoothed by 0.1 eV, has peaks of 1.2 at 8.1 eV, 1.7 at 8.9 eV and 0.59 at 10.0 eV.", "The shift exceeds the gap that it corrects, so the strength of the absorption near the edge is uncertain. Where that absorption is strong, the index is uncertain too, even at long wavelengths. In a magnet one shift for all transitions is crude, and those within an ion's own shell, which colour many such crystals, are missing.", "The remaining notes are on the crystal's structure and ground state.", "The magnetic order is undecided, since the lowest states are too close to rank with confidence.", "Without a U, the gap in r²SCAN of a compound with moments on an open d shell can be several times too narrow."]}, "run_times": {"this_property": ["HSE06 single point with band energies (20 atoms, 32 k-points, bands at 2 k-points, spin-polarised): 32 s on 16 vCPUs (Intel Xeon).", "r²SCAN single point with independent-particle optics (20 atoms, 6×6×6 k-mesh, 139 bands, k·p interpolation between the k-points, spin-polarised): 3.3 min on 4 vCPUs (Intel Xeon).", "r²SCAN single point with independent-particle optics (20 atoms, 6×6×6 k-mesh, 1 k-point for the optics, 32 empty bands, spin-polarised): 25 s on 16 vCPUs (Intel Xeon).", "Together these used 29 vCPU-minutes."]}}